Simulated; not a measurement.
{"series": "added HX (1.6 per nm², or 2/9 for each (1×1) cell of the unreconstructed face), on a rearranged form of bare anatase TiO₂(001)", "what_changes": "the halogen X", "about": "These values are gathered from the members' own records, and the series may have further members that aren't given here. A pair of members is compared in the methods that have both. The methods disagree on it if two put it in opposite orders, each by more than any stated margin, and it's otherwise too close to tell if one is within that margin. Signs are counted likewise. A percentage is null where the mean size is within the margin. Agreement between methods doesn't show that they're right.", "quantities": [{"quantity": "the mean energy of HX(g) → HX(surface, split or whole), in eV", "methods_and_checks": ["r²SCAN+rVV10, on the lowest structures that a search on learned potentials and DFT's relaxations found. A mean or a change counts from the starting surface. RPBE, rev-vdW-DF2 and HSE06 are single points on the r²SCAN+rVV10 structures and lattice, and of those only rev-vdW-DF2 has dispersion. The cell keeps the untreated lattice, so a modified layer can be strained. Energies have no zero-point, thermal or spin–orbit terms, and none is a barrier. These values haven't been checked against measurements. The starting surface is a rearranged form, which a search with nothing added found below the surface as it was first made."], "members": [{"member": "F", "note": "Back bonds broken in the cell: 3. Added atoms that lie beneath a neighbour, other than H on N, O or a halogen: 0. Atoms other than H, N, O, S and halogens that lie over 1.2 Å from the starting places that they best match: 2 Ti (up to 2.4 Å). Still whole: 0 of the 2 HF. New bonds among the surface's own atoms: 6 Ti–O. These changes count from the rearranged start. Of the back bonds of the surface as it was first made it breaks fewer (2), so some may only undo that rearrangement.", "r²SCAN+rVV10": -2.22, "RPBE": -1.1, "rev-vdW-DF2": -1.89, "HSE06": -1.8}, {"member": "Cl", "note": "Back bonds broken in the cell: 2. Added atoms that lie beneath a neighbour, other than H on N, O or a halogen: 0. Still whole: 0 of the 2 HCl. Formed, and still on the surface: 1 H₂O (1 bonded to an atom of the surface).", "r²SCAN+rVV10": -1.89, "RPBE": -1.51, "rev-vdW-DF2": -1.71, "HSE06": -1.86}, {"member": "Br", "note": "Back bonds broken in the cell: 4. Added atoms that lie beneath a neighbour, other than H on N, O or a halogen: 0. Still whole: 0 of the 2 HBr. New bonds among the surface's own atoms: 1 Ti–O.", "r²SCAN+rVV10": -1.97, "RPBE": -1.76, "rev-vdW-DF2": -1.82, "HSE06": -2.06}], "agreement": {"margin": 0.03, "all methods": {"on_each_member's_sign": {"agree": 3, "disagree": 0}, "on_each_pair's_order": {"agree": 1, "disagree": 2}}, "RPBE against r²SCAN+rVV10": {"on_each_member's_sign": {"agree": 3, "disagree": 0}, "on_each_pair's_order": {"agree": 1, "disagree": 2}, "mean_difference": 0.57, "mean_absolute_difference_as_percent_of_the_mean_size": 28.1, "mean_absolute_difference_in_changes_between_members_as_percent_of_their_mean_size": 275.8}, "rev-vdW-DF2 against r²SCAN+rVV10": {"on_each_member's_sign": {"agree": 3, "disagree": 0}, "on_each_pair's_order": {"agree": 3, "disagree": 0}, "mean_difference": 0.22, "mean_absolute_difference_as_percent_of_the_mean_size": 10.9, "mean_absolute_difference_in_changes_between_members_as_percent_of_their_mean_size": 54.5}, "HSE06 against r²SCAN+rVV10": {"on_each_member's_sign": {"agree": 3, "disagree": 0}, "on_each_pair's_order": {"agree": 1, "disagree": 2}, "mean_difference": 0.12, "mean_absolute_difference_as_percent_of_the_mean_size": 8.9, "mean_absolute_difference_in_changes_between_members_as_percent_of_their_mean_size": 154.5}}}, {"quantity": "the rise of the vacuum level over the slab's inside, in eV", "methods_and_checks": ["r²SCAN+rVV10, on the lowest structures that a search on learned potentials and DFT's relaxations found. A mean or a change counts from the starting surface. RPBE, rev-vdW-DF2 and HSE06 are single points on the r²SCAN+rVV10 structures and lattice, and of those only rev-vdW-DF2 has dispersion. The cell keeps the untreated lattice, so a modified layer can be strained. Energies have no zero-point, thermal or spin–orbit terms, and none is a barrier. These values haven't been checked against measurements. The starting surface is a rearranged form, which a search with nothing added found below the surface as it was first made. A rebuilt layer's shift of levels depends on the structure that its search ended in, which all the methods share. In 76 such layers a second search moved it by a mean 22% (0.24 eV) in r²SCAN+rVV10, and by up to 2 eV, with a change of sign. It moved 78 plain overlayers' shifts by a mean 4%, and seven of those by 0.05 to 0.5 eV."], "members": [{"member": "F", "r²SCAN+rVV10": 0.54, "RPBE": 0.51, "rev-vdW-DF2": 0.49, "HSE06": 0.58}, {"member": "Cl", "r²SCAN+rVV10": 0.31, "RPBE": 0.34, "rev-vdW-DF2": 0.26, "HSE06": 0.32}, {"member": "Br", "r²SCAN+rVV10": 0.64, "RPBE": 0.63, "rev-vdW-DF2": 0.53, "HSE06": 0.7}], "agreement": {"margin": 0.03, "all methods": {"on_each_member's_sign": {"agree": 3, "disagree": 0}, "on_each_pair's_order": {"agree": 3, "disagree": 0}}, "RPBE against r²SCAN+rVV10": {"on_each_member's_sign": {"agree": 3, "disagree": 0}, "on_each_pair's_order": {"agree": 3, "disagree": 0}, "mean_difference": -0.00333, "mean_absolute_difference_as_percent_of_the_mean_size": 4.7, "mean_absolute_difference_in_changes_between_members_as_percent_of_their_mean_size": 18.2}, "rev-vdW-DF2 against r²SCAN+rVV10": {"on_each_member's_sign": {"agree": 3, "disagree": 0}, "on_each_pair's_order": {"agree": 3, "disagree": 0}, "mean_difference": -0.07, "mean_absolute_difference_as_percent_of_the_mean_size": 14.1, "mean_absolute_difference_in_changes_between_members_as_percent_of_their_mean_size": 18.2}, "HSE06 against r²SCAN+rVV10": {"on_each_member's_sign": {"agree": 3, "disagree": 0}, "on_each_pair's_order": {"agree": 3, "disagree": 0}, "mean_difference": 0.0367, "mean_absolute_difference_as_percent_of_the_mean_size": 7.4, "mean_absolute_difference_in_changes_between_members_as_percent_of_their_mean_size": 15.2}}}, {"quantity": "the energy to take off H₂O(g), in eV", "methods_and_checks": ["r²SCAN+rVV10. Each value is one local removal from the lowest structure that a search found, with ligands from within 5 Å. What stays behind was only relaxed, so a value is an upper bound, and can jump by several eV between members with the atom that was within reach and how well its hole heals. All the methods share those structures, so their agreement doesn't make such a jump a trend in etching. None has been checked against a measurement. RPBE, rev-vdW-DF2 and HSE06 are single points on the r²SCAN+rVV10 structures and lattice, and of those only rev-vdW-DF2 has dispersion. The cell keeps the untreated lattice, so a modified layer can be strained. Energies have no zero-point, thermal or spin–orbit terms, and none is a barrier."], "members": [{"member": "F", "note": "Bonds cut: 2 Ti–O and 2 O–H. It had none of its 2 ligands, and took 2 from other atoms. With the rest in its lowest known form it would be 1.14 eV in r²SCAN+rVV10.", "r²SCAN+rVV10": 2.88, "RPBE": 2.07, "rev-vdW-DF2": 2.62, "HSE06": 2.69}, {"member": "Cl", "note": "Bonds cut: 1 Ti–O. It had 2 of its 2 ligands already. With the rest in its lowest known form it would be 0.93 eV in r²SCAN+rVV10.", "r²SCAN+rVV10": 1.17, "RPBE": 0.73, "rev-vdW-DF2": 1.03, "HSE06": 1.09}, {"member": "Br", "note": "Bonds cut: 1 Ti–O and 1 O–H. It had 1 of its 2 ligands, and took 1 from other atoms. With the rest in its lowest known form it would be 0.90 eV in r²SCAN+rVV10.", "r²SCAN+rVV10": 2.49, "RPBE": 1.86, "rev-vdW-DF2": 2.24, "HSE06": 2.5}], "agreement": {"margin": 0.03, "all methods": {"on_each_member's_sign": {"agree": 3, "disagree": 0}, "on_each_pair's_order": {"agree": 3, "disagree": 0}}, "RPBE against r²SCAN+rVV10": {"on_each_member's_sign": {"agree": 3, "disagree": 0}, "on_each_pair's_order": {"agree": 3, "disagree": 0}, "mean_difference": -0.627, "mean_absolute_difference_as_percent_of_the_mean_size": 28.7, "mean_absolute_difference_in_changes_between_members_as_percent_of_their_mean_size": 21.6}, "rev-vdW-DF2 against r²SCAN+rVV10": {"on_each_member's_sign": {"agree": 3, "disagree": 0}, "on_each_pair's_order": {"agree": 3, "disagree": 0}, "mean_difference": -0.217, "mean_absolute_difference_as_percent_of_the_mean_size": 9.9, "mean_absolute_difference_in_changes_between_members_as_percent_of_their_mean_size": 7.0}, "HSE06 against r²SCAN+rVV10": {"on_each_member's_sign": {"agree": 3, "disagree": 0}, "on_each_pair's_order": {"agree": 3, "disagree": 0}, "mean_difference": -0.0867, "mean_absolute_difference_as_percent_of_the_mean_size": 4.3, "mean_absolute_difference_in_changes_between_members_as_percent_of_their_mean_size": 11.7}}}]}